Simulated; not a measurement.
{"formula": "I", "space_group": "Cmce", "property": "the electronic and static permittivities, Born charges and optical vibrations at Γ", "method": {"name": "the dielectric response, starting from the crystal as relaxed in revPBE+D3", "program": "our DFT code", "run_in": "revPBE+D3", "as_run": ["Our DFT code calculated the response to a field and the vibrations at Γ by perturbation theory in revPBE+D3, for the relaxed crystal."], "by_quantity": ["birefringence: revPBE+D3, of the electrons alone, at long wavelengths; in size", "refractive index: revPBE+D3, of the electrons alone, at long wavelengths"], "in_general": "Perturbation theory gives the electronic permittivity and, except in most magnets, the Born charges. Where it can't take the ground state's functional, another stands in. Harmonic vibrations give the ions' part. Against measurements, r²SCAN's electronic permittivity was typically 5% off (HSE06's 2%), at worst 31% high or 66% low, and the top frequency 3%. Across 120 crystals, r²SCAN's static permittivity was typically 4% off below 20, and 21% above. Our DFT code gives the electrons' response and force constants. A repeat uses VASP. Our own scripts take slopes where runs give only forces or Berry phases, impose symmetry and sum rules, find the modes, and apply Gonze and Lee's formulas.", "caveats": ["In our tests r²SCAN's ε∞ was 7% above measurement in GaAs, but 29% in Cu₂O, whose band edge has d states."]}, "notes": ["Our DFT code calculated the response to a field and the vibrations at Γ by perturbation theory in revPBE+D3, for the relaxed crystal."], "caution": "Some of these results are doubtful; see the notes after them.", "values": {"electronic_permittivity": 14.93, "static_permittivity": null, "refractive_index": 3.863, "birefringence": 3.379, "lowest_optical_vibration_at_Γ_in_cm⁻¹": -36, "highest_vibration_at_Γ_without_the_longitudinal_shift_in_cm⁻¹": 167, "highest_vibration_at_Γ_with_the_longitudinal_shift_in_cm⁻¹": 167}, "structure": {"cell": {"a": 7.148, "b": 4.482, "c": 9.638}, "sites": [["I", "8f", 0, 0.1704, 0.1223]], "relaxed_in": "revPBE+D3", "starting_structure": "a measured one from the Crystallography Open Database"}, "notes_on_the_results": {"notes": ["Electronic permittivity ε∞, with the ions held: 3.58 along a, 13.41 along b and 27.79 along c, with a mean of 14.93. Well below the gap and above the vibrations, the mean gives a refractive index of 3.863, and the birefringence is 3.379. Light that passes straight through the layers has indices of 3.661 and 5.272, which differ by 1.610. In revPBE+D3, whose gaps are usually too narrow, the least direct gap is only 1.17 eV, so the index and the figures that follow from it may be too large. In our tests r²SCAN's ε∞ was 7% above measurement in GaAs, but 29% in Cu₂O, whose band edge has d states.", "Born charges in e, as means over directions: I 0.00 (principal values −2.81, 0.00 and +2.81).", "The static permittivity is too unsure to count as a result. A vibration at Γ is imaginary, at 36i cm⁻¹, so in revPBE+D3 the crystal would distort, unless zero-point motion or heat holds it. The ions' response holds only at a minimum. Moving the atoms along the vibration at 36i cm⁻¹ would lower the space group to Cmc2_1. From the electrons and the real vibrations alone, the static permittivity would be 3.58 along a, 20.2 along b and 27.8 along c, with a mean of 17.2.", "Optical vibrations at Γ, without the longitudinal shift, in cm⁻¹: 36i*, 36, 42, 66, 74*, 84, 94, 158, 167. Those marked * are infrared-active. With the field that a long polar wave brings, the polar vibrations reach 91 cm⁻¹ at most, so the highest frequency is still the 167 of one that isn't polar."], "on_the_method": {"caveats": ["In revPBE+D3, whose gaps are usually too narrow, the least direct gap is only 1.17 eV, so the index and the figures that follow from it may be too large.", "The static permittivity is too unsure to count as a result. A vibration at Γ is imaginary, at 36i cm⁻¹, so in revPBE+D3 the crystal would distort, unless zero-point motion or heat holds it."]}}, "run_times": {"this_calculation": ["Our DFT code, revPBE+D3 DFPT Γ-point phonons, permittivity and Born charges with their ground state (4 atoms, 180 k-points, 320-point k-mesh for the field's response in a reduced basis): 4.9 min on 4 vCPUs (AMD EPYC).", "Our DFT code, revPBE+D3 DFPT Γ-point phonons with their ground state (4 atoms, 576 k-points): 53 s on 16 vCPUs (AMD EPYC).", "Together these used 34 vCPU-minutes."]}}